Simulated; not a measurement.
{"formula": "Ag2CdSnS4", "space_group": "Pmn2_1", "property": "lattice thermal conductivity", "of": {"temperature_K": 600}, "method": {"name": "the phonons' Boltzmann equation with three-phonon, four-phonon and isotope scattering, and wave-like tunnelling between branches, on forces from r²SCAN+rVV10", "program": "The DFT code, phono3py 4.13 and FourPhonon 1.3, with our own scripts for the force constants", "known_error": "In our tests near 300 K, some in PBEsol, crystals that were too anharmonic for this method or had imaginary modes came out at 0.3 to 4 times the measured value."}, "notes": ["The crystal is taken as perfectly ordered, and any mixing of its elements on one kind of site, as in a solid solution, would usually lower the conductivity, and greatly if their masses differ widely.", "Wavevectors q are in the reciprocal axes of the conventional cell.", "The values leave out spin–orbit coupling.", "The remaining notes are on the crystal's structure and ground state.", "r²SCAN+rVV10 puts Cu's and Ag's filled d levels too high, so such a compound's gap is typically 0.6 to 1.1 eV too narrow, and can close."], "caution": "Some of these results are doubtful; see the notes after them.", "structure": {"cell": {"a": 7.993, "b": 7.169, "c": 6.752}, "sites": [["Ag", "4b", 0.2461, 0.1727, 0], ["Cd", "2a", 0, 0.3463, 0.4821], ["Sn", "2a", 0, 0.6691, 0.9857], ["S", "2a", 0, 0.3555, 0.8596], ["S", "2a", 0, 0.6725, 0.3424], ["S", "4b", 0.2433, 0.838, 0.8715]], "relaxed_in": "r²SCAN+rVV10", "starting_structure": "a calculated one from the Open Quantum Materials Database"}, "values": {"conductivity_W_per_m_K": null}, "ground_state": {"method": "r²SCAN+rVV10", "program": "dft", "energy_above_hull_meV_per_atom": 8, "magnetic_order": "none"}, "notes_on_the_results": {"notes": ["The conductivity isn't settled, since in displacements as large as thermal motion's at 600 K the cubic forces are 33.8% of the harmonic ones, and we trust force constants of the lattice at rest only up to 30%. The fitted force constants give no imaginary phonon.", "Its phonons' widths are on average 11.8% of their frequencies, where we trust this perturbation theory only up to 8%. Without four-phonon scattering, whose calculated rates are unsure once they are so high, the mean width would be 5.0%. The solution itself came to 0.39 W/(m K), as a mean over directions. That and the figures below may be far off, and count as no values. In our tests, crystals that were too anharmonic mostly came out at 0.4 to 0.9 times their measured conductivities, but CuI at 4 times. The force constants were fitted to the forces in 86 randomly displaced supercells, with Born charges found by perturbation theory with r²SCAN.", "By direction, the solution came to 0.49 W/(m K) along a, 0.30 along b and 0.39 along c.", "The heat capacity is 1.68 MJ/(m³ K). In displacements as large as classical thermal motion's, the cubic forces are 34% of the harmonic ones. The strongest bonds set that figure, which says little of a loosely held atom. Over all the modes, most of which carry little heat, the phonons' widths are on average 11.8% of their frequencies, and would be 5.0% without four-phonon scattering. Four-phonon collisions make 43% of the scattering of those that carry the heat.", "Half of the heat is carried by phonons below 25 cm⁻¹, and nine tenths below 97, in a spectrum that reaches 366 and whose widest gap runs from 131 to 188. Half is carried by free paths of over 3.0 nm, in modes that hold 0.70% of the heat capacity. Half is carried by phonons that are faster than 1.4 km/s, and half by those that live longer than 2.4 ps. These medians follow whichever modes still carry the heat, so more scattering can raise them.", "By frequency, in steps of 25 cm⁻¹ from zero, the shares of the heat are 48, 22, 11, 10, 3, 0, 0, 1 and 2%, with 3% above 225. By branch, counted from the lowest at each wavevector, the first 6 carry 18, 29, 3, 8, 1 and 1%, and the other 42 together 40%.", "These are the 8 modes with the largest shares of the heat on this mesh of 441 wavevectors, each with its number of equivalent wavevectors, its frequency, speed and lifetime, and their joint share: branch 2 at q = (1/7, 0, 0), ×2, 10 cm⁻¹, 1.6 km/s, 59 ps, 6.2%; branch 4 at q = (0, 1/7, 0), ×2, 26 cm⁻¹, 3.6 km/s, 7.7 ps, 5.0%; branch 2 at q = (0, 1/7, 1/9), ×4, 15 cm⁻¹, 2.0 km/s, 15 ps, 4.3%; branch 1 at q = (1/7, 0, 0), ×2, 8 cm⁻¹, 1.5 km/s, 32 ps, 3.0%; branch 2 at q = (0, 1/7, 0), ×2, 10 cm⁻¹, 1.5 km/s, 25 ps, 2.6%; branch 1 at q = (1/7, 0, 1/9), ×4, 11 cm⁻¹, 1.4 km/s, 18 ps, 2.6%; branch 2 at q = (0, 0, 1/9), ×2, 7 cm⁻¹, 1.3 km/s, 43 ps, 2.6%; branch 2 at q = (1/7, 1/7, 0), ×4, 14 cm⁻¹, 1.3 km/s, 16 ps, 1.9%. The modes nearest Γ also stand for the longer waves that the mesh misses, so their shares, and those of the lowest frequencies, depend on the mesh. The four-phonon rates are sampled at random, so the lifetime and share of a mode that is scattered mostly that way can be far off.", "It would be 63% higher without four-phonon scattering, the same with one isotope of each element, and the same by relaxation times, which treat every collision as resisting the flow. Tunnelling between modes gives 47% of it, or 0.19 W/(m K), which is left out of the shares of the heat above. Our own correction for the longest sound waves, which phono3py's mesh samples poorly, gives 9% of the conductivity. In grains of 100 nm, whose walls scatter every phonon, it is 0.37 W/(m K), or 95% as much. That includes 0.19 W/(m K) of tunnelling, which was calculated again with the walls' scattering added to the modes' widths. Of the heat in those grains, tunnelling aside, half is carried below 31 cm⁻¹ and nine tenths below 109, and the lowest three branches carry 43%. With tunnelling, the conductivity within such a grain is 0.45 W/(m K) along a, 0.28 along b and 0.37 along c. Tunnelling isn't calculated again for the mean values without four-phonon scattering and with one isotope of each element, but is held at 0.19 W/(m K).", "By the fitted force constants, the lowest optical mode at Γ is 23 cm⁻¹, moving the atoms mostly along a, with 85% of its kinetic energy on Ag and 15% on S; and the lowest mode of the waves that double the cell, at q = (0, 1/2, 0), is 21 cm⁻¹, moving the atoms mostly along a, with 48% of its kinetic energy on Ag, 18% on S, 17% on Sn and 17% on Cd. Under 40 cm⁻¹ the fit can be off by tens of cm⁻¹, and can hide a weak instability. A mode can be low because its atoms are heavy, so these shares needn't show which atom is held most loosely.", "At 600 K its phonons are strongly damped. Heat then also shifts their frequencies, which is left out, and can change the value by a third or more.", "A separate calculation of its harmonic spectrum, by frozen waves, found no imaginary mode at its own wavevectors."]}, "run_times": {"this_property": ["Drawing of randomly displaced supercells: 2 s on 4 vCPUs (AMD EPYC).", "r²SCAN+rVV10 single point, 90 runs: from 6 s (48 atoms, 2×2×2 k-mesh) to 62 s (80 atoms, 2×2×2 k-mesh) on 16 vCPUs, summing to 41 min.", "r²SCAN DFPT permittivity and Born charges with their ground state (16 atoms, 96 k-points, further k-points of its own for the field's response): 2.0 min on 16 vCPUs (AMD EPYC).", "phono3py and FourPhonon, phonon Boltzmann transport with three-phonon scattering and randomly sampled four-phonon processes, after a fit of force constants to given forces (16 atoms, 441 three-phonon q-points): 3.8 min on 16 vCPUs (AMD EPYC).", "Together these used 12 vCPU-hours."]}}